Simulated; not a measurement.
{"formula": "CsLu2Cu3Se5", "space_group": "Cmcm", "property": "orbital make-up of the electronic states", "method": {"name": "r²SCAN, with Löwdin's projections of the states", "program": "our DFT code", "known_error": "In our tests on 61 crystals, our DFT code and VASP agreed within 0.05 eV on a centre and 1 point on a share nine times in ten, but another choice of orbitals often changes a share by 10 to 60% of itself, and typically moves a centre by 0.1 eV, or by 0.3 for an early metal's d and 0.7 for a metal's p."}, "notes": ["Our DFT code projects the states on free atoms' orbitals, made orthogonal by Löwdin's method, and our own script averages over energy, so counts and shares are approximate.", "A shell's centre is the mean energy of the middle 80% of its filled states, over all its element's atoms, and its marks are the means around their 10% and 90% points. Its count includes its share of the bonds, so a formally empty shell has one too.", "Energies are from the valence-band top, and states are counted down to −12 eV, or −17 for Cs 5p, Lu 5d and Se 4p. A shell may have gaps between its marks, so its centre is a mean and needn't be a level. Weight in a distant band can pull a mark far out, and the centre too.", "The shares of the highest filled and the lowest empty state are means over any states that are degenerate with them. Those within 0.3 eV can differ, since a flatter band nearby can outweigh that state.", "The rest of the states lies in shells that aren't named, such as most elements' outer s, or in no orbital, as between the atoms. Most metals' empty p shells aren't projected on, so their neighbours' counts and shares take in part of that weight.", "The empty d shell of Cs isn't projected on, so the other atoms' shares take in part of that weight.", "The d shell of Lu is wide enough to take in part of the neighbours' states, so its weight in the filled states can be too high.", "r²SCAN puts Lu's filled 4f levels too high, so their centre is too shallow.", "These states are calculated without spin–orbit coupling, which would split Cs 5p, Lu 4f and Se 4p.", "The remaining notes are on the crystal's structure and ground state.", "r²SCAN puts Cu's and Ag's filled d levels too high, so such a compound's gap is typically 0.6 to 1.1 eV too narrow, and can close."], "structure": {"cell": {"a": 4.068, "b": 14.576, "c": 17.123}, "sites": [["Cs", "4c", 0, 0.0608, 0.25], ["Lu", "8f", 0, 0.1936, 0.5922], ["Cu", "4c", 0, 0.3447, 0.25], ["Cu", "8f", 0, 0.4195, 0.5328], ["Se", "4c", 0, 0.762, 0.25], ["Se", "8f", 0, 0.1694, 0.0686], ["Se", "8f", 0, 0.4357, 0.1124]], "relaxed_in": "r²SCAN", "starting_structure": "a measured one from the Crystallography Open Database"}, "values": {"filled_shells": {"Cs 5p": {"electrons_per_atom": 6.0, "centre_eV": -8.71, "lower_mark_eV": -9.1, "upper_mark_eV": -7.9}, "Lu 5d": {"electrons_per_atom": 2.0, "centre_eV": null, "lower_mark_eV": null, "upper_mark_eV": -1.2}, "Lu 4f": {"electrons_per_atom": 14.0, "centre_eV": -5.2, "lower_mark_eV": -5.3, "upper_mark_eV": -5.1}, "Cu 3d": {"electrons_per_atom": 9.8, "centre_eV": -1.96, "lower_mark_eV": -3.5, "upper_mark_eV": -0.9}, "Se 4p": {"electrons_per_atom": 4.8, "centre_eV": -3.3, "lower_mark_eV": -5.2, "upper_mark_eV": -0.9}}, "shares_within_0.3_eV_of_the_valence_band_top_percent": {"Se 4p": 52, "Cu 3d": 42, "Lu 5d": 2, "the rest": 3}, "shares_within_0.3_eV_of_the_conduction_band_bottom_percent": {"Lu 5d": 62, "Se 4p": 10, "Cu 3d": 6, "the rest": 23}, "shares_of_the_highest_filled_state_percent": {"Se 4p": 60, "Cu 3d": 38, "Lu 5d": 1, "the rest": 1}, "shares_of_the_lowest_empty_state_percent": {"Lu 5d": 58, "Se 4p": 9, "Cu 3d": 7, "the rest": 27}}, "ground_state": {"method": "r²SCAN", "program": "our DFT code", "energy_above_hull_meV_per_atom": 14, "magnetic_order": "none"}, "notes_on_the_results": {"notes": ["Part of Lu 5d lies far down, among the s bands, which pull its lower mark down to −13.1 eV, and can pull its centre too, which comes out at −4.31 eV, so neither is given as a value.", "The highest energy at which Cs 5p holds most of the states is −8.31 eV, and the next band begins 2.30 eV above that."]}, "run_times": {"this_property": ["Our DFT code, r²SCAN single point with density of states (22 atoms, 147 k-points, 784-point k-mesh for the density of states): 5.1 min on 16 vCPUs (Intel Xeon)."]}}